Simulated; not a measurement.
{"formula": "HfO2", "space_group": "Pca2_1", "property": "point defect", "of": {"defect": "La on Hf's site"}, "method": {"name": "r²SCAN supercell at one k-point, searched from several starting structures in PBEsol, corrected for its size, and set against HSE06's band edges, with the energies of the states that are stable or nearly so from a larger supercell of 192 atoms", "program": "VASP 6.6.1, with our DFT code for the band edges and the permittivity, and pydefect 0.10.1 for the correction", "known_error": "Twenty-four acceptors' levels were 0.26 eV from measured ones on average, and mostly too deep, and localised holes were up to 0.8 eV too deep; formation energies were 0.5 eV off for Schottky and Frenkel pairs, nearly all in halides, and a like calculation of neutral oxygen vacancies was 0.8 eV off; those tests had no larger supercell, with which 21 acceptors' error fell from 0.22 to 0.16 eV."}, "notes": ["Charges from +1 to −1 were calculated, in a supercell of 96 atoms whose images lie 10.5 Å apart. There, at one mean-value k-point, away from Γ, VASP relaxed 25 defect structures with PBEsol, and then, with r²SCAN, the best at each charge that the defect held. A relaxation stops, often at its first step in the second functional, once it is predicted to gain under 4 meV more in the first or 8 meV in the second, and that gain is counted. One that runs out of steps may have up to 50 meV left. The size correction (after Kumagai and Oba) uses a static permittivity of 19 to 24 by axis.", "Where La has a partly filled d or f shell, its levels are less sure, since r²SCAN misplaces such a shell.", "The remaining notes are on the crystal's structure and ground state.", "The gap in r²SCAN is typically 20 to 30% too narrow, by our tests."], "caution": "Some of these results are doubtful; see the notes after them.", "values": {"host_band_gap_eV": 6.08, "stable_charges": [1, 0, -1], "transition_levels": [{"charges": "+1/0", "above_valence_band_eV": null, "below_conduction_band_eV": null}, {"charges": "0/-1", "above_valence_band_eV": 0.82, "below_conduction_band_eV": 5.27, "kind": "hole localised at the defect"}], "formation_energy_with_fermi_level_at_valence_band_top_eV": {"+1": 2.96, "0": 2.97, "-1": 3.79}, "formation_energy_with_fermi_level_in_mid_gap_eV": 0.75, "growth_for_these_energies": {"favours_the_defect": "most", "chemical_potentials_from_elements_at_0_K_eV": {"La": -8.17, "Hf": -9.14}, "in_equilibrium_with": ["O₂ gas at 1000 K and 1 bar", "solid La₂Hf₂O₇ from the Materials Project"]}, "unpaired_electrons": {"+1": 0, "0": 1, "-1": 0}, "capture_of_a_carrier": {"charge_before": 0, "captures": "electron", "zero_phonon_line_eV": 5.27, "relaxation_energy_eV": 1.21, "mean_phonon_energy_meV": 53, "huang_rhys_factor": 22.7, "classical_barrier_to_nonradiative_capture_eV": 3.41, "emission_peak_if_radiative_eV": 4.06, "emission_width_at_300_K_eV": 0.68}}, "structure": {"cell": {"a": 5.247, "b": 5.031, "c": 5.06}, "sites": [["Hf", "4a", 0.0325, 0.233, 0], ["O", "4a", 0.133, 0.43, 0.3602], ["O", "4a", 0.2321, 0.9611, 0.7499]], "relaxed_in": "r²SCAN", "starting_structure": "a calculated one from the Materials Project"}, "ground_state": {"method": "r²SCAN", "program": "our DFT code", "energy_above_hull_meV_per_atom": 20, "magnetic_order": "none"}, "notes_on_the_results": {"notes": ["Aligned by the mean electrostatic potential, HSE06's valence-band top lies 0.71 eV below r²SCAN's, and its conduction-band bottom 0.47 eV above r²SCAN's, whose gap is 4.90 eV with the supercell's settings. These values leave out spin–orbit coupling, which narrows the ground state's gap by 0.05 eV. Unless it is said below, a deep level stays put while those edges move, so its depth changes by that edge's shift.", "With r²SCAN, VASP also relaxed the states that are stable or nearly so in a larger supercell, of 192 atoms whose images lie 14.3 Å apart, and corrected them likewise. That changed their energies by −0.06 eV at +1, 0.00 eV at 0 with the hole trapped, −0.02 eV at 0 with the hole trapped in another way and −0.06 eV at −1. The results include those changes, while the structures, the relaxation that follows a capture and any other state's energy are the first cell's. Counting from the valence-band top, the first cell alone gave (0/−1) at 0.87 eV.", "The level (+1/0) isn't settled, since if the localised hole comes out too deep, it comes out too near the valence band. The crossing (+1/−1) doesn't depend on that, and lies 0.42 eV above the valence-band top. At the level (0/−1) the hole is localised on a pair of O that were 2.66 Å apart. Its energy is taken from the orbital that it empties, in the distorted cell with that orbital filled, since r²SCAN would spread it out, and moves with the valence-band top from r²SCAN to HSE06.", "At a charge of −1, it has 7 O at 2.22 to 2.46 Å, where Hf had 7 O at 2.03 to 2.24 Å. At a charge of +1, it has 7 O at 2.21 to 2.47 Å, where Hf had 7 O at 2.03 to 2.24 Å, and lies 0.3 Å off the site, and one O atom has moved 1.0 Å off its site. At a charge of 0 the defect has the localised hole. It is shared by two O, which close from 2.66 to 2.35 Å and hold 46% and 33% of its orbital.", "At a charge of 0 the defect can capture an electron from the conduction-band bottom, which frees 5.27 eV. The atoms then move, by 2.8 amu^½ Å in mass-weighted distance, and give 1.21 eV to phonons, so the emission peaks at 4.06 eV. Of that relaxation, 0.32 eV is the correction for the cell's size, mostly for the ions' polarisation beyond it. The motion and its forces are only those within the cell. By the forces that set off that motion, the phonons' mean energy is 53 meV, and so the Huang–Rhys factor is 23. That makes the band 0.60 eV wide at half its height in the cold, and 0.68 eV at 300 K. The two states' parabolas cross 3.4 eV up, which is the classical barrier to capture without light. Any error in HSE06's gap passes into these energies. Stiff modes rule the phonons' mean energy, so the Huang–Rhys factor is a lower bound. The electron is taken from its band's edge, though by this method it first traps itself in this crystal, by 0.36 eV, which would lower the zero-phonon line by as much. In our tests in GaN, this method's emission peaks were 0.15 to 0.9 eV too low.", "By this method a hole also traps itself in the perfect crystal, by 0.56 eV, so no more than the rest of its depth binds it to the defect.", "These numbers aren't settled, and are only for information. Counted from the valence-band top, the runs put the level (+1/0) at 0.01 eV.", "O₂ is taken as no richer than at 1000 K and 1 bar, and all else is at 0 K. With the Fermi level less than 2.30 eV below the conduction-band bottom its energy is below zero, so it would form until it had pushed the Fermi level back.", "The charge 0 may not be stable, since its hole moves with a band edge that may lie far beyond HSE06's. This La has no valence electron left to give once the defect's charge is −1, so at +1 the further holes are on the host's atoms, some of which may have formed a new bond. Only the nearest neighbours are listed, so longer bonds may be left out. HSE06 often makes so wide a gap too narrow, by a few tenths of an eV or, in the widest, by over 2 eV, so levels may lie further from one edge or both than is given, and one just inside the true gap may be missed. The edges' error also passes into the formation energies of charged states, and of those with a shallow or localised carrier.", "The remaining notes are on the crystal's structure and ground state.", "The crystal lies 20 meV per atom above another structure of this formula, a measured one (COD 1528988) in space group P2_1/c."]}, "run_times": {"this_property": ["Our DFT code, r²SCAN single point (12 atoms, 96 k-points): 13 s on 4 vCPUs (AMD EPYC).", "Our DFT code, HSE06 single point with band energies (12 atoms, 36 k-points, bands at 10 k-points): 60 s on 16 vCPUs (AMD EPYC).", "Our DFT code, r²SCAN single point with band energies (12 atoms, 128 k-points, bands at 4 k-points): 17 s on 4 vCPUs (AMD EPYC).", "Our DFT code, r²SCAN DFPT Γ-point phonons, permittivity and Born charges with their ground state (12 atoms, 96 k-points, further k-points of its own for the field's response): 32 s on 16 vCPUs (AMD EPYC).", "pydefect, finite-size charge corrections, 37 runs: 2 to 4 s each on 4 vCPUs, summing to 1.8 min.", "Its runs, timed or not, include those on the perfect crystal, and any on an element, but not those behind its hull of competing phases."]}}